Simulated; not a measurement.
{"formula": "Ca8PtZn2", "space_group": "C2/m", "property": "orbital make-up of the electronic states", "method": {"name": "r²SCAN, with Löwdin's projections of the states", "program": "our DFT code", "known_error": "In our tests on 61 crystals, our DFT code and VASP agreed within 0.05 eV on a centre and 1 point on a share nine times in ten, but another choice of orbitals often changes a share by 10 to 60% of itself, and typically moves a centre by 0.1 eV, or by 0.3 for an early metal's d and 0.7 for a metal's p."}, "notes": ["Our DFT code projects the states on free atoms' orbitals, made orthogonal by Löwdin's method, and our own script averages over energy, so counts and shares are approximate.", "A shell's centre is the mean energy of the middle 80% of its filled states, over all its element's atoms, and its marks are the means around their 10% and 90% points. Its count includes its share of the bonds, so a formally empty shell has one too.", "In our tests against measurement (in arXiv:1505.05245 and arXiv:2007.11150), r²SCAN put the d states of Zn and Cd 1.6 to 3.2 eV too high.", "Energies are from the Fermi level, and states are counted down to −12 eV, or −17 for Zn 3d. A shell may have gaps between its marks, so its centre is a mean and needn't be a level. Weight in a distant band can pull a mark far out, and the centre too.", "Densities of states are of both spins, and are converged to about 5%, except beside narrow peaks and in dips. Those at the Fermi level are averaged over about 0.1 eV, so beside a steep edge they take in its tail.", "The rest of the states lies in shells that aren't named, such as most elements' outer s, or in no orbital, as between the atoms. Most metals' empty p shells aren't projected on, so their neighbours' counts and shares take in part of that weight.", "The empty d shell of Ca is projected on for the shares, and not for the counts.", "The d shell of Ca is wide enough to take in part of the neighbours' states, so its weight at the Fermi level can be too high.", "These states are calculated without spin–orbit coupling, which would split Pt 5d."], "structure": {"cell": {"a": 18.74, "b": 5.299, "c": 7.088, "beta": 106.62}, "sites": [["Ca", "4i", 0.0904, 0, 0.4205], ["Ca", "4i", 0.1563, 0, 0.9643], ["Ca", "4i", 0.2891, 0, 0.687], ["Ca", "4i", 0.4692, 0, 0.1988], ["Pt", "2a", 0, 0, 0], ["Zn", "4i", 0.3132, 0, 0.2752]], "relaxed_in": "r²SCAN", "starting_structure": "a calculated one from the Alexandria database"}, "values": {"filled_shells": {"Pt 5d": {"electrons_per_atom": 9.5, "centre_eV": -2.99, "lower_mark_eV": -3.1, "upper_mark_eV": -2.9}, "Zn 3d": {"electrons_per_atom": 10.0, "centre_eV": -7.04, "lower_mark_eV": -7.1, "upper_mark_eV": -7.0}}, "states_at_the_fermi_level_per_eV_per_atom": 1.05, "mean_states_per_eV_per_atom_in_ranges_from_the_fermi_level": {"−1.5 to 0 eV": 0.55, "−0.3 to 0 eV": 0.97, "0 to 0.3 eV": 0.95, "0 to 1.5 eV": 0.81}, "shares_at_the_fermi_level_percent": {"Ca 3d": 65, "Pt 5d": 1, "the rest": 34}, "states_at_the_fermi_level_per_eV_per_atom_of_its_element": {"Ca 3d": 0.93, "Pt 5d": 0.083, "Zn 3d": 0.005}}, "ground_state": {"method": "r²SCAN", "program": "our DFT code", "energy_above_hull_meV_per_atom": 55, "magnetic_order": "none"}, "notes_on_the_results": {"notes": ["Within 1.5 eV of the Fermi level the density of states, per eV and atom and averaged over about 0.1 eV, is highest (1.24) at +1.45 eV. Within 1.5 eV of the Fermi level it is lowest (0.30) at −1.45 eV."]}, "run_times": {"this_property": ["Our DFT code, r²SCAN single point with density of states, 2 runs (11 atoms, 294 k-points, 1,690-point k-mesh for the density of states): 67 to 70 s each on 16 vCPUs (AMD EPYC).", "Of these, the runs added for the analysis of the shells (methods run: r²SCAN) used 19 vCPU-minutes.", "Of these, the runs added for the analysis of the Fermi level (methods run: r²SCAN) used 18 vCPU-minutes.", "A calculation may also rest on runs that weren't added for it."]}}